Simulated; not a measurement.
{"formula": "YFeAl11", "space_group": "C2/m", "property": "relaxed structure and formation energy", "method": {"name": "r²SCAN", "program": "dft", "known_error": "On magnetic metals in our tests, it missed measured formation enthalpies by 0.08 eV per atom and volumes by 2% on average. Its competing phases and elements may have used any of our builds. Put on one zero, their energies agreed within 0.13 meV per atom in nine of ten, but about one magnetic run in fifty ended in another state."}, "notes": ["A learned potential took the relaxation's first steps, and DFT finished it. No distortion of lower symmetry was looked for, except any that an order of spins or orbitals brings, so the crystal may be unstable against one.", "The hull is built from a list of measured and predicted phases of these elements, in the same method. Most of those were relaxed by a learned potential and then loosely by DFT, which in a few left the potential's cell as it was.", "In our tests the cohesive energies of 22 transition metals missed by 0.4 eV per atom on average, and a compound carries its elements' errors in proportion.", "The states at the Fermi level are averaged over about 0.1 eV.", "A label such as Al1 counts that element's sites, in the structure's order.", "The formation energy is relative to hcp Y (ferromagnetic in r²SCAN, unlike the real metal; the moments lower that metal by about 40 meV per Y atom), ferromagnetic bcc Fe and fcc Al.", "Our list of phases has no other structure of this formula, so none was compared.", "r²SCAN puts the magnetic metals Cr, Fe and Co too low in energy beside many of their compounds, so one that has been made can seem unstable, most of all where that element is among its competing phases. In our tests, the formation energies of CoSb, Co₂P, Zr₂Co, HfCo₂, FeGe, FeSi and Cr₃Si lay about 0.1 to 0.2 eV per atom above measured ones, but those of Pt's alloys with Cr or Fe (CrPt₃, FePt, FePt₃ and Fe₃Pt) lay about as far below.", "r²SCAN can give a metal moments that are too large, or that the real one lacks, and can choose the wrong order."], "structure": {"cell": {"a": 5.133, "b": 12.556, "c": 7.049, "beta": 110.1}, "sites": [["Y", "2a", 0, 0, 0], ["Fe", "2d", 0, 0.5, 0.5], ["Al", "2c", 0, 0, 0.5], ["Al", "4e", 0.25, 0.25, 0], ["Al", "8j", 0.1065, 0.3925, 0.2284], ["Al", "8j", 0.1909, 0.1727, 0.3604]], "relaxed_in": "r²SCAN", "before_relaxation": {"source": "a calculated one from the Alexandria database", "space_group": "C2/m", "cell": {"a": 5.146, "b": 12.533, "c": 7.121, "beta": 109.13}, "sites": [["Y", "2a", 0, 0, 0], ["Fe", "2d", 0, 0.5, 0.5], ["Al", "2c", 0, 0, 0.5], ["Al", "4e", 0.25, 0.25, 0], ["Al", "8j", 0.108, 0.3927, 0.2308], ["Al", "8j", 0.1941, 0.1717, 0.3623]]}}, "values": {"formation_energy_eV_per_atom": -0.165, "energy_above_hull_meV_per_atom": 59, "cohesive_energy_eV_per_atom": 3.88, "band_gap_eV": 0.0, "states_at_fermi_level_per_eV_per_atom": 0.39, "unenhanced_sommerfeld_coefficient_mJ_per_K2_per_mol_of_atoms": 0.92, "density_g_per_cm3": 3.44, "volume_Å3_per_atom": 16.41, "magnetic_order": "antiferromagnetic", "kind_of_order_is_decided_in_this_method": true, "net_moment_μB_per_formula_unit": 0.0, "dimensions_of_bonding": 3, "is_polar": false, "nearest_neighbours_Å": {"Fe–Al": 2.55, "Al–Al": 2.57, "Y–Al": 3.23}, "neighbours": {"Y": "18 Al at 3.23 to 3.52 Å and 2 Fe at 3.58 Å", "Fe": "10 Al (4 at 2.55, 2 at 2.57 and 4 at 2.67 Å) and 2 Y at 3.58 Å [icosahedron]", "Al1": "2 Fe at 2.57 Å, 8 Al (4 at 2.63 and 4 at 2.70 Å) and 2 Y at 3.52 Å [icosahedron]", "Al2": "10 Al at 2.57 to 2.93 Å and 2 Y at 3.39 Å [icosahedron]", "Al3": "1 Fe at 2.55 Å, 9 Al at 2.63 to 3.02 Å and 2 Y at 3.27 and 3.28 Å [distorted icosahedron]", "Al4": "1 Fe at 2.67 Å, 12 Al at 2.68 to 3.22 Å and 1 Y at 3.23 Å"}, "lowest_mixture_of_other_formulas": [{"formula": "YFe2Al10", "space_group": "Cmcm", "share_of_atoms": 0.5, "formation_energy_eV_per_atom": -0.303, "structure_is_from": "the Materials Project"}, {"formula": "Al", "share_of_atoms": 0.346}, {"formula": "YAl3", "space_group": "P6_3/mmc", "share_of_atoms": 0.154, "formation_energy_eV_per_atom": -0.468, "structure_is_from": "the Materials Project"}], "energy_above_that_mixture_meV_per_atom": 59}, "run_times": {"relaxation_and_ground_state": ["The learned potential PET-OMat, first guess at the structure, which DFT may not use (13 atoms): 10 s on 4 vCPUs (AMD EPYC).", "r²SCAN single point (13 atoms, 48 k-points, spin-polarised): 15 s on 4 vCPUs (AMD EPYC).", "r²SCAN single point, 18 runs: from 6 s (13 atoms, 240 k-points, light settings) to 65 s (26 atoms, 216 k-points, spin-polarised) on 16 vCPUs (AMD EPYC), summing to 6.8 min.", "r²SCAN relaxation, 8 runs (spin-polarised): from 23 s (13 atoms, 192 k-points, 7 steps) to 2.1 min (26 atoms, 216 k-points, 4 steps) on 16 vCPUs, summing to 6.1 min.", "r²SCAN single point with band energies (26 atoms, 216 k-points, bands at 156 k-points, spin-polarised): 1.7 min on 16 vCPUs (AMD EPYC).", "Together these used 3.9 vCPU-hours."]}}